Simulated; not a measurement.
{"formula": "Sr2Au6In", "space_group": "P-3m1", "property": "electric field gradients and quadrupole couplings", "method": {"name": "r²SCAN", "program": "dft", "known_error": "These runs use's own PAW data, which differ from the ground state's."}, "notes": ["The gradients are for atoms at rest. Vzz is the tensor's principal value of largest size. A coupling is the size of eQVzz/h, for the isotope's tabulated quadrupole moment Q (Stone, IAEA, INDC(NDS)-0833, 2021).", "Spin–orbit coupling is left out, which can move the gradients at and beside Au and In. In our tests it moved some heavy elements' by next to nothing, and Bi's in Bi₂Se₃ by over half."], "caution": "Some of these results are doubtful; see the notes after them.", "values": {"sites": {"Sr": {"Vzz_1e21_V_per_m2": -1.79, "asymmetry": 0.0, "isotope": "87Sr", "quadrupole_coupling_size_MHz": 13.2, "highest_NQR_line_MHz": 2.21}, "Au": {"Vzz_1e21_V_per_m2": -9.76, "asymmetry": 0.37, "Vzz_axis": "at right angles to c", "isotope": "197Au", "quadrupole_coupling_size_MHz": 129, "highest_NQR_line_MHz": 66.0}, "In": {"Vzz_1e21_V_per_m2": -1.25, "asymmetry": 0.0, "isotope": "115In", "quadrupole_coupling_size_MHz": 23.3, "highest_NQR_line_MHz": 3.88}}}, "structure": {"cell": {"a": 6.367, "c": 5.849}, "sites": [["Sr", "2d", "1/3", "2/3", 0.1653], ["Au", "6i", 0.1844, 0.8156, 0.6736], ["In", "1a", 0, 0, 0]], "relaxed_in": "r²SCAN", "starting_structure": "a calculated one from the Alexandria database"}, "ground_state": {"method": "r²SCAN", "program": "dft", "energy_above_hull_meV_per_atom": 21, "magnetic_order": "none"}, "notes_on_the_results": {"notes": ["By Löwdin's projections in the DFT code, Au's d orbitals hold 9.73 electrons, and dxy + dx²−y² − (dxz + dyz)/2 − dz² is 0.00, with z along the axis of Vzz. These counts move charge from anions to cations, so they compare only between sites with like neighbours, and to about 0.03 electron. A positive imbalance makes Vzz more positive, but uneven p orbitals, which aren't counted, often outweigh it.", "The gradient at Au is less sure than the known error says. Those of linear gold(I) were 11 to 38% too small, and those of square-planar gold(III) up to 1.9 mm/s off, most of all where the measured one is near zero.", "At Sr and In, a coarser mesh of k-points may change the gradient by up to a quarter, or by 0.04 × 10²¹ V/m² where it is small."]}, "run_times": {"this_property": ["r²SCAN single point with electric field gradients (9 atoms, 2,250 k-points): 2.7 min on 4 vCPUs (Intel Xeon).", "r²SCAN single point with electric field gradients on a coarser k-mesh as a check (9 atoms, 1,125 k-points): 75 s on 4 vCPUs (Intel Xeon).", "r²SCAN single point (9 atoms, 486 k-points): 30 s on 4 vCPUs (AMD EPYC).", "Together these used 18 vCPU-minutes."]}}